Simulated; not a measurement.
{"formula": "SiS2", "space_group": "Ibam", "property": "relaxed structure and ground state", "method": {"name": "SCAN", "program": "VASP 6.6.1", "in_general": "The crystal is relaxed with density functional theory in VASP, a plane-wave PAW code, using SCAN, a meta-GGA functional, with spin. DFT starts from a learned potential's guess (PET-MAD or PET-OMat) where that lies near the starting structure, and from the starting structure too where the guess goes far. A few collinear magnetic orders are tried wherever a moment survives, and the relaxation keeps the starting symmetry unless such an order lowers it. All this is at 0 K, for perfectly ordered crystals, without zero-point energy, spin–orbit coupling, a Hubbard U or long-range dispersion forces. VASP gives the energies, forces and stresses, and our own optimiser moves the atoms and the cell, with the stress corrected for the finite cutoff."}, "structure": {"cell": {"a": 5.689, "b": 9.752, "c": 5.537}, "sites": [["Si", "4a", 0, 0, 0.25], ["S", "8j", 0.2042, 0.1159, 0]], "relaxed_in": "SCAN", "starting_structure": "a measured one from the Crystallography Open Database", "before_relaxation": {"space_group": "Ibam", "cell": {"a": 5.6, "b": 9.55, "c": 5.53}, "sites": [["Si", "4a", 0, 0, 0.25], ["S", "8j", 0.208, 0.119, 0]]}}, "values": {"volume_Å3_per_atom": 25.6, "density_g_per_cm3": 1.99, "formation_energy_eV_per_atom": -0.766, "band_gap_eV": 3.23, "least_direct_gap_eV": 3.56, "magnetic_order": "none"}, "measured": ["Measured at an unlisted temperature: a = 5.600 Å, b = 9.550 Å and c = 5.530 Å (Zintl and Loosen, Zeitschrift für Physikalische Chemie, 1935; COD 1010272). Cells that old were often given in kX units, and so may be 0.2% too short. The relaxed volume is 3.9% larger. In the measured cell, the relaxed fractional coordinates put every atom within 0.04 Å of its measured place."], "notes_on_the_results": {"notes": ["Relaxed SiS₂: space group Ibam, 6 atoms in the primitive cell, 25.60 Å³ per atom, 1.99 g/cm³", "Neighbours: Si has 4 S at 2.13 Å [SiS₄ tetrahedron, angles 99 to 116°]. S has 2 Si at 2.13 Å (81° apart). The shortest Si–Si distance is 2.77 Å.", "The strongest bonds, judged by their lengths, form chains, and the shortest contact between those is S–S at 3.84 Å.", "Formation energy: −0.766 eV per atom, from Si (space group Fd-3m) and orthorhombic S₈ (space group Fddd).", "Magnetism: no moments survive from a start with parallel spins.", "Band gap (SCAN): 3.23 eV, indirect, from a point near k = (0.56, 0, 0) to a point near k = (0, 1, 0.2). The least direct gap is 3.56 eV, at the zone-boundary point k = (0, 1, 0). Here k is in the reciprocal axes of the conventional cell."]}, "run_times": {"this_calculation": ["VASP, SCAN single point (6 atoms, 32 k-points, spin-polarised, light settings): 30 s on 4 vCPUs (Intel Xeon).", "The learned potential PET-OMat, finite-difference Hessian to precondition DFT's relaxation, 2 runs (6 atoms): 10 to 12 s each on 4 vCPUs (AMD EPYC).", "VASP, SCAN relaxation, 2 runs (6 atoms): 86 s (128 k-points, 3 steps) and 2.1 min (32 k-points, 6 steps) on 4 vCPUs.", "VASP, SCAN single point with band energies (6 atoms, 72 k-points, bands at 109 k-points): 1.8 min on 4 vCPUs (AMD EPYC).", "Together these used 25 vCPU-minutes."]}}